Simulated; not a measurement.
{"defect": "a dangling bond on Ge, backed by two Ge and one Si", "passivant": "Cl", "place": "0.5 Å into the Si₀.₂₅Ge₀.₇₅ from interface 2, relaxed Si₀.₂₅Ge₀.₇₅(001) under SiO₂", "stack": "SiO₂ on relaxed Si₀.₂₅Ge₀.₇₅(001)", "series": ["one dangling bond's passivants (at H109, a dangling bond on Ge, backed by two Ge and one Si) in a stack of SiO₂ on relaxed Si₀.₂₅Ge₀.₇₅(001), by the passivant", "Cl on the dangling bonds in a stack of SiO₂ on relaxed Si₀.₂₅Ge₀.₇₅(001)", "Cl, at the dangling bond that H109 leaves in a stack of SiO₂ on relaxed Si₀.₇₅Ge₀.₂₅(001), and in stacks of the same bonding, by the channel's share of Ge"], "model": "The clean cell has 212 atoms and is 11.2 × 11.2 Å in the plane. It repeats 18 Å of Si₀.₂₅Ge₀.₇₅ and 12 Å of amorphous SiO₂, with no vacuum. In the plane the Si₀.₂₅Ge₀.₇₅ has r²SCAN's lattice constant (a = 5.611 Å). The alloy is ordered, but its atoms that bond to the film's anions are all Si, and those that bear H are Ge. Its band edges are those of a 16-atom cell of another order, which in r²SCAN lay within 0.06 eV (about 10% of the gap) of the mean of six random 64-atom ones. The film is one small, fully bonded network of about 2.2 g/cm³, which stands in for the glass. The channel's atoms with one, two and three bonds to O number 5, 2 and 1 at interface 1, and 4, 3 and 2 at interface 2. The cell has the bonds of a model of SiO₂ on relaxed Si₀.₅Ge₀.₅(001). That is one of 48 networks that were annealed by switching bonds under a model of springs, with four H atoms on chosen sorts of site. The learned potential PET-MAD relaxed the lowest, and r²SCAN chose among eight for a low energy, a clean gap, a small field in the channel and a usual density. The cell was aged until 47 anneals and pushes with PET-MAD proposed nothing that r²SCAN put 0.01 eV lower. r²SCAN then relaxed its atoms and its period. A real interface has many local structures, and this is only one. The alloy's order has two planes of pure Ge and two of half Ge in turn, which a trend with depth will follow.", "method": "Plane-wave PAW DFT in our DFT code, with waves that fade out about a cutoff of 510 eV and end at 561, the one k-point (¼, ¼, ¼) and 0.01 eV of Gaussian smearing. The meta-GGA r²SCAN and the screened hybrid HSE06 each relaxed all the atoms, at a fixed lattice. The learned potential PET-MAD, which knows no charge, relaxed 10 starts of the bare defect and 40 with the passivant, and proposed their forms. Rough neutral single points, and then the relaxed states' orbitals, suggested which charges could be stable with the Fermi level between about -1.6 and 2.5 eV on HSE06's scale below. No charge past ±4 was tried, nor past ±2 in a cell that differs from the clean one only by an O atom or an added H. r²SCAN relaxed the likeliest forms, and any that were built by rule, with the charge +1, 0 or −1 when bare and 0 with the passivant. In each charge that the passivated one held, it also relaxed any new form among the lowest two that another learned potential found from those forms and 32 or more distortions. For the passivated defect that search had two rounds, whose starts and forms are counted together, repeats included. The second had more and other distortions, and handed up to twice as many forms to r²SCAN. HSE06 relaxed the lowest of them, and further starts. Each charge's lowest state was then solved again with a free spin and a search for lower electronic states. A charge counts only if it stays at the defect, and its periodic images are removed by this study's own solution of Komsa and Pasquarello's model for layered dielectrics. The single points are only of the charges that HSE06 holds. So small a cell can't show a shallow level. A layer's band edges are calculated apart, in the same functional on a k-mesh, and lined up by the potential at its inner atoms. They are the bulk material's, and lack a thin layer's confinement, though a monolayer's are those of the lone sheet. A crystal's have r²SCAN's shift from spin–orbit coupling, which nothing else has, and a glass's lie in the tails of its bands. No energy has vibrations or temperature.", "known_errors": "Against 10 measured activation energies of H₂'s reaction with dangling bonds and of the H's loss, with zero-point terms, HSE06 was 0.35 eV off on average (16% of their size). That missed our marks, but beat predicting no change between like cases. The others' mean misses were: HISS 0.36 eV (17%), r²SCAN 0.39 eV (18%). At the Si and Ge of a channel, its barriers counted from H₂ in the gas were on average 0.33 eV too low (21%), and its energies to free an H atom 0.48 eV too high (18%). Some of the measured barriers count from H₂ dissolved in the oxide, which could move that first error by 0.1 eV (6%) either way. Those are all in Si, SiGe, SiC or SiO₂, and no other material's, passivant's or step's energy was checked. r²SCAN's anharmonic X–H stretches were on average 2.6% from 12 measured ones, some of them on free surfaces. That failed our check, as it did no better between like cases than predicting no change. Against 10 measured levels of dangling bonds at Si and SiC under SiO₂, HSE06 was 0.58 eV off on average (28% of the gap). That failed our check, as it did no better between like cases than predicting no change. On Si its +1/0 levels were on average 0.31 eV too low (28%), and its 0/−1 levels 0.13 eV too high (12%). On SiC those of a C adatom over a second-layer C, which may not be the measured centre, were 2.01 eV too high (62%). Against 46 measured levels of main-group defects in bulk crystals, placed in the middle of such stacks' channels, HSE06 gave a value for 43, and was 0.13 eV off on average (7% of the gap). That missed our marks, but beat predicting no change between like cases. Against 24 measured levels of transition metals placed likewise, HSE06 was 0.18 eV off on average (13% of the gap). That passed our check. Against 9 measured levels in insulators, which are less surely assigned, HSE06 gave a value for 7, and was 0.54 eV off on average (8% of the insulator's calculated gap), mostly too low. That missed our marks, but beat predicting no change between like cases. Against 36 measured valence offsets at insulators, HSE06 was 0.73 eV off on average (36% of their size), mostly too low. That missed our marks, but beat predicting no change between like cases. HSE06's isotropic hyperfine couplings were a median of 22% from 9 measured ones. That missed our marks, but beat predicting no change between like cases. This stack's HSE06 barrier for electrons from Si₀.₂₅Ge₀.₇₅ into amorphous SiO₂, as a mean over its interfaces, is 0.81 eV (26%) under one laboratory's measurement. A 4×4 k-mesh moved r²SCAN's formation energies of seven defects by up to 0.03 eV (about 1%) in a stack on Si that is 12 Å wide, and a Si vacancy's by 0.18 eV (about 5%) in one of 11 Å. The search for forms had one round unless the method says two, and it can miss a lower one, above all in a glass. After one round, a harder search put some charge over 0.1 eV lower in r²SCAN in 18 of 70 random defects, by 0.55 eV on average (19% of those formation energies) and up to 1.3. After two, a third round did so in 8 of 50 others, by 0.47 eV on average (23% of those formation energies) and up to 1.0. A state with fewer than two unpaired electrons had our DFT code's light search for lower electronic states, and its standard one lowered none of 180 such states. In 139 defects, VASP's r²SCAN levels on the same structures differed by 0.02 eV on average (0.8% of the first layer's HSE06 gap). In 73 cases drawn at random, a wider search from another seed found a passivated form over 0.1 eV lower in r²SCAN for 21, by up to 3.44 eV (74% of its binding energy). In 69 cases, VASP's r²SCAN binding energy on the same structures differed by 0.03 eV on average (0.5%).", "notes": ["The stack was built round an H atom at this site, so a larger passivant may have less room than one that was there as the insulator grew.", "In each charge the search preferred forms in which the passivant stays as a cap on that atom. One with other bonds can be lower.", "Bare: At a level outside the gap of Si₀.₂₅Ge₀.₇₅, one of the two charges would in time give its carrier to those bands. It stays at the defect here, since this thin cell's gap is wider or its own atoms hold it.", "With the passivant: No other charge was run, as no form had an orbital at the defect that could take one in that range. This cell can't show a shallow level.", "With the passivant: The defect may have further levels in its own layer's wider gap, since a charge whose orbital lies in the bands of Si₀.₂₅Ge₀.₇₅ can't be kept on it here."], "conventions": "Edges, levels and orbitals count from each functional's own valence edge of Si₀.₂₅Ge₀.₇₅, where that layer comes nearest to the bare defect. A built-in field makes that edge vary with depth, which moves any energy that changes the charge. A binding energy is what it takes to remove the passivant, and a reaction energy is negative where passivation gives energy off. An energy at an edge or at mid-gap has the Fermi level there in Si₀.₂₅Ge₀.₇₅, and each defect in its lowest held charge. Atoms keep their numbers in the clean stack, added ones follow those, and z runs across the layers. Each near atom is at its periodic image nearest the defect, so a bond may cross the cell's edge. An IAO charge is an atom's charge in our DFT code's intrinsic atomic orbitals.", "band_edges_eV": {"HSE06": {"Si₀.₂₅Ge₀.₇₅": {"valence": 0.0, "conduction": 0.83}, "amorphous SiO₂": {"valence": -4.38, "conduction": 3.09}}, "HISS": {"Si₀.₂₅Ge₀.₇₅": {"valence": 0.0, "conduction": 1.11}, "amorphous SiO₂": {"valence": -4.92, "conduction": 3.62}}, "TASK": {"Si₀.₂₅Ge₀.₇₅": {"valence": 0.0, "conduction": 0.82}, "amorphous SiO₂": {"valence": -4.14, "conduction": 4.36}}, "r²SCAN": {"Si₀.₂₅Ge₀.₇₅": {"valence": 0.0, "conduction": 0.48}, "amorphous SiO₂": {"valence": -3.74, "conduction": 2.62}}, "G₀W₀ from HSE06, in the bulk crystal, on HSE06's scale, with no like correction to the defect's levels": {"known_error": "G₀W₀'s edges aren't shown to be better than the hybrids'. It has no vertex terms or vibrations, its gap of Si is 1.41 eV, or 26% over the 1.12 measured at room temperature, and a start from r²SCAN made seven crystals' gaps 6 to 15% narrower.", "Si₀.₂₅Ge₀.₇₅": {"valence": -0.53, "conduction": 0.48}}}, "binding_energy_eV": {"against a free Cl atom": {"with both in charge 0": {"HSE06": 3.27, "HISS": 3.32, "r²SCAN": 3.44}, "at the valence edge": {"HSE06": 3.27, "HISS": 3.32, "r²SCAN": 3.24}, "at mid-gap": {"HSE06": 2.87, "HISS": 3.07, "r²SCAN": 3.0}, "at the conduction edge": {"HSE06": 2.45, "HISS": 2.51, "r²SCAN": 2.76}}}, "reaction_energy_at_mid-gap_eV": {"exchanging atoms with Cl₂ molecules": {"HSE06": -1.56, "HISS": -1.86, "r²SCAN": -1.71}, "from HCl, giving off 1/2 H₂": {"HSE06": -0.58, "HISS": -0.84, "r²SCAN": -0.74}}, "effect on the gap of Si₀.₂₅Ge₀.₇₅": {"bare, it has a deep level in the gap; with the passivant, it is neutral across the gap": ["HSE06", "HISS"], "bare, it has the charge −1 across the gap, as a fixed charge or an ionised acceptor; with the passivant, it is neutral across the gap": ["r²SCAN"]}, "lowest_held_charges_as_the_Fermi_level_rises_through_that_gap": {"bare": {"HSE06": ["0", "−1"], "HISS": ["0", "−1"], "TASK": ["−1"], "r²SCAN": ["−1"]}, "passivated": {"HSE06": ["0"], "HISS": ["0"], "r²SCAN": ["0"]}}, "charge_transition_levels_eV": {"bare": {"+1/0": {"HSE06": -0.54, "HISS": -0.44, "TASK": -0.92, "r²SCAN": -0.72}, "0/−1": {"HSE06": 0.01, "HISS": 0.3, "TASK": -0.16, "r²SCAN": -0.2}}, "passivated": "No deep level was found."}, "agreement_of_the_functionals": {"spread_of_the_binding_energy_at_mid-gap": "0.20 eV, or 7% of HSE06's binding energy", "all_give_the_reaction_with_the_elements_one_sign": true, "all_give_one_effect_on_the_gap": false}, "bare_at_mid-gap_in_HSE06": [{"charge": "−1", "net_spin_moment_mu_B": 0, "atoms": [{"atom": "Ge3", "bonds_angstrom": {"Si108": 2.399, "Ge12": 2.517, "Ge11": 2.541}, "bond_angles_degrees": [87.2, 96.8, 100.3], "iao_charge": -0.26, "iao_charge_in_the_clean_stack": -0.01}], "largest_move_of_a_host_atom_angstrom": {"within 5 Å": 0.47, "beyond": 0.1}, "localised_orbitals": [{"eV": -0.39, "spin": "both", "filling": 1.0, "share_on_the_near_atoms": 0.49, "largest_shares": {"Ge3": 0.27, "Ge12": 0.07, "Ge17": 0.05}}], "included_correction_for_periodic_images_eV": 0.05}], "passivated_in_HSE06": [{"charge": "0", "net_spin_moment_mu_B": 0, "atoms": [{"atom": "Cl213", "bonds_angstrom": {"Ge3": 2.173}, "iao_charge": -0.29}, {"atom": "Ge3", "bonds_angstrom": {"Cl213": 2.173, "Si108": 2.328, "Ge12": 2.44, "Ge11": 2.49}, "bond_angles_degrees": [97.6, 101.2, 107.9, 109.5, 118.9, 123.0], "iao_charge": 0.19, "iao_charge_in_the_clean_stack": -0.01}], "new_bonds_angstrom": {"Ge3–Cl213": 2.17}, "largest_move_of_a_host_atom_angstrom": {"within 5 Å": 0.27, "beyond": 0.09}, "included_correction_for_periodic_images_eV": 0.0, "near_atoms_angstrom": {"Cl213": [0.82, 0.46, -0.55], "Ge3": [-0.82, -0.46, 0.55], "Ge12": [0.51, -1.94, 1.95], "Si108": [-2.37, -1.24, -1.01], "Ge11": [-2.26, 0.98, 1.98], "O200": [-1.8, 1.92, -1.86], "O211": [-1.93, -2.23, -2.21], "O110": [1.28, 3.44, 0.49], "O111": [3.24, 1.74, 0.48], "O172": [-3.35, -0.12, -1.67], "O163": [-3.16, -2.1, 0.1], "O177": [0.47, 2.21, -3.19], "Si15": [3.54, 0.71, 1.72], "O194": [2.57, -1.57, -2.71], "Si4": [2.71, 3.1, -0.21], "Si122": [-1.03, 2.75, -3.02], "O191": [2.6, 2.9, -1.85], "Si118": [2.08, 2.33, -3.29], "O210": [2.77, 0.89, -3.63]}}], "higher_forms_with_the_passivant": {"charge 0": {"r²SCAN": [{"eV_higher": 0.47, "net_spin_moment_mu_B": 0, "new_bonds_angstrom": {"Ge3–Cl213": 2.2, "Si4–Si15": 2.47, "Si7–O111": 1.63}, "broken_bonds_angstrom": {"Si4–O111": 3.11, "Si7–Si15": 3.0}}]}}, "run_times": ["r²SCAN relaxation in our DFT code, 9 runs (211 to 212 atoms): 55 to 178 s each on 16 vCPUs (AMD EPYC).", "search of the defect's forms with the learned potential PET-MAD, 3 runs (211 to 212 atoms): 151 to 186 s each on 16 vCPUs (AMD EPYC, Intel Xeon).", "r²SCAN single point with a search for lower states in our DFT code, 5 runs (211 to 212 atoms): 139 to 419 s each on 16 vCPUs (AMD EPYC).", "r²SCAN rough single points on the proposed forms in our DFT code, 3 runs (211 to 212 atoms): 39 to 90 s each on 16 vCPUs (AMD EPYC, Intel Xeon).", "HSE06 relaxation in our DFT code, 2 runs (212 atoms): 328 to 464 s each on 16 vCPUs (AMD EPYC).", "HSE06 single point with a search for lower states in our DFT code, 4 runs (211 to 212 atoms): 36 to 41 s each on one H200.", "HSE06 relaxation in our DFT code, 3 runs (211 atoms): 19 to 26 s each on one H200.", "HISS single point with a search for lower states in our DFT code, 2 runs (211 atoms): 52 to 66 s each on one H200.", "HISS single point with a search for lower states in our DFT code, 2 runs (211 to 212 atoms): 58 to 64 s each on one H100.", "TASK single point with a search for lower states in our DFT code, 4 runs (211 to 212 atoms): 135 to 257 s each on 16 vCPUs (AMD EPYC).", "relaxations with a learned potential, and not DFT, 2 runs (212 atoms): 7 to 9 s each on one shared H100.", "HSE06 single point with a search for lower states in our DFT code (212 atoms): 777 s on 32 vCPUs (Intel Xeon).", "HISS single point with a search for lower states in our DFT code (212 atoms): 780 s on 32 vCPUs (AMD EPYC)."]}